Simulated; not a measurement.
{"formula": "Cs2CaH4", "space_group": "I4/mmm", "property": "quasiparticle band gap", "method": {"name": "G₀W₀ from r²SCAN, without phonons or spin–orbit coupling, but for the values that name the coupling", "program": "dft", "known_error": "In our tests on 44 semiconductors without heavy atoms, none an oxide, G₀W₀ from r²SCAN missed the measured band gap by 0.15 eV on average, and was more often too wide."}, "notes": ["For the gap with spin–orbit coupling, each band edge is moved as the coupling moves it in r²SCAN.", "Excitons absorb light below this gap: by some tens of meV in a covalent semiconductor, by up to several tenths of an eV in an oxide, and by 1 to 4 eV where molecular ions or separate groups, such as NO₂⁻ or VO₄³⁻, hold them.", "The DFT code gives the quasiparticle levels, and our own scripts extrapolate them in plane waves and k-points and interpolate them onto a denser mesh of k-points.", "Coordinates of k are in the reciprocal axes of the conventional cell."], "values": {"band_gap_eV": 5.6, "gap_type": "indirect, but nearly direct", "valence_top_at": "zone-boundary point k = (0.5, 0, 0.5)", "conduction_bottom_at": "near k = (0.5, 0, 0)", "least_direct_gap_eV": 5.62, "least_direct_gap_at": "zone-boundary point k = (0.5, 0, 0.5)", "numerical_error_eV": 0.07, "quasiparticle_weight_at_valence_top": 0.78, "quasiparticle_weight_at_conduction_bottom": 0.83, "gap_between_the_same_states_in_r²SCAN_eV": 3.45, "gap_between_the_same_states_with_bare_exchange_eV": 10.7, "band_gap_with_spin_orbit_eV": 5.6, "least_direct_gap_with_spin_orbit_eV": 5.62}, "structure": {"cell": {"a": 4.59, "c": 15.526}, "sites": [["Cs", "4e", 0, 0, 0.352], ["Ca", "2a", 0, 0, 0], ["H", "4c", 0, 0.5, 0], ["H", "4e", 0, 0, 0.1481]], "relaxed_in": "r²SCAN", "starting_structure": "a calculated one from the Materials Project"}, "ground_state": {"method": "r²SCAN", "program": "dft", "energy_above_hull_meV_per_atom": 0, "band_gap_eV": 3.45, "magnetic_order": "none"}, "notes_on_the_results": {"notes": ["At their nearest, the two edges' k-points lie 0.20 Å⁻¹ apart.", "On 72 k-points, with the screening and the empty bands cut off at 100 eV, G₀W₀'s gap is an unconverged 5.50 eV. Extrapolating the mesh, from 27 and 72 points, changes that by 0.00 eV. Extrapolating the basis, by runs with harder PAW files and cutoffs of up to 260 eV on a coarser mesh, and by a remainder that is fitted to higher cutoffs in small cells, changes it by +0.10 eV. An edge lies between the mesh's points, where the correction is interpolated. The numerical error is about ±0.07 eV, mostly from the basis.", "Spin–orbit coupling changes r²SCAN's gap by under 0.02 eV."]}, "run_times": {"this_property": ["G₀W₀@r²SCAN quasiparticle energies with their ground state, 6 runs (7 atoms): from 13 s (2×2×2 k-mesh, 387 bands, 100 eV screening cutoff) to 1.8 min (2×2×2 k-mesh, 1,573 bands, 260 eV screening cutoff) on 4 vCPUs (Intel Xeon), summing to 4.3 min.", "r²SCAN single point with band energies, 2 runs (7 atoms, 75 k-points): 8 s (bands at 1 k-point) and 11 s (bands at 13 k-points) on 4 vCPUs (Intel Xeon).", "r²SCAN+SOC single point with band energies (7 atoms, 75 k-points, with a search for the band edges over many further k-points): 6 s on 16 vCPUs (AMD EPYC).", "Together these used 20 vCPU-minutes."]}}